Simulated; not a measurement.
{"film": "amorphous InGaZnO₄ of low density (4.75 g/cm³)", "defect": "an oxygen vacancy", "method": "Plane-wave PAW DFT in VASP 6.6.1, with the potentials In_d, Ga_d_GW, Zn, O and H, at 450 eV, in a periodic amorphous cell of about 72 metal atoms, made self-consistent at the one k-point (¼, ¼, ¼). Each run begins with a rough one in PBEsol, which in a charged cell gives a BRMIX warning, as it starts from neutral atoms. Every run is a single point at a structure that r²SCAN relaxed in our DFT code, in a cell that a learned potential had quenched. A defect's structure is a minimum from a search about one site. It needn't be the lowest there, nor its charge the stable one. The cell has one defect for about 100 O, and a uniform background cancels any charge. Its O are matched to the perfect film's by the least movement, which also names any vacant site, and a distance from the defect is from the nearest of that site and its H. The O K edge is the absorption of X-rays by one O's 1s electron, in the dipole approximation, as the mean of three polarisations. The cell is made self-consistent, without spin, with a whole 1s electron or half of one taken from that O and from the cell, in the meta-GGA r²SCAN or LAK. With that density held, the empty levels are found at four special k-points. A line's energy is its level, plus the cost in total energy of the whole hole in the same functional, plus one constant for each method, which puts crystalline ZnO's highest peak at 537.6 eV, the median of seven published spectra, which span 1.1 eV. Lines are Gaussians, 1 eV wide at half height, and there are no vibrations or excitations of a second electron. Everything is for 528 to 548 eV. The edge is where the cross-section first reaches 0.25 Mb, the mean energy is weighted by it, and a peak is a maximum that stands out by 3% of the highest. An initial-state shift is the depth of r²SCAN's 1s level with no hole, less the mean in the perfect cell. For that, the levels of the half of the atoms that lie furthest from the defect are aligned with the perfect cell's. The O is the hydroxyl's, or at a vacancy the one within 4 Å whose level the vacancy changes most, up or down. It's compared with the O at the same site of the perfect film. A film's spectrum would be the mean over all its O. The initial-state shifts aren't corrected for the charged defect's periodic images or background. In, Ga and Zn count as bonded to O within 2.65, 2.35 and 2.5 Å, and to H within 2.45, 2.2 and 2.25, and H to O within 1.3.", "film's_making": "The film is modelled by 8 cubic, periodic and stoichiometric cells of 168 atoms, with no surface and no hydrogen of their own. A learned potential cooled each from a melt, at 10 K/ps from 1,900 to 700 K, in a swollen box that it then released, which left it less dense, with wider voids. r²SCAN relaxed the cells to zero pressure, though a cube keeps a shear stress of about 1 GPa, and aged them: it put a vacancy (neutral, and +2) or a proton at each O, or a hydride beside each metal atom, relaxed, undid that and relaxed again, and kept any form that was over 0.04 eV lower with no O–O or metal–metal bond. A wider search can still find lower ones. A sputtered or ALD film isn't made so, and its structure may differ.", "known_errors": "At three sites in r²SCAN with a whole hole, a 3×3×3 mesh in place of the four k-points changed the cross-section by 1% on average, and moved the edge and peaks by at most 0.1 eV, though a faint peak can come or go. No larger cell was tried, and no second code has repeated a spectrum.", "lab_check": "Six measured peaks of crystalline β-Ga₂O₃, In₂O₃ and Mg(OH)₂ were compared with our nearest ones. On the scale that we had fixed beforehand, from the highest peaks of ZnO and MgO, r²SCAN's with a whole hole were 1.0 eV off on average, or 30% of the peaks' spacing, which misses our bar of 15%. That matched different peaks of MgO, so after seeing the spectra we set the scale here on ZnO alone. On it the miss is 0.5 eV (15%) with a whole hole in either functional, which is no fresh test. Half a hole does as well on the oxides, but gives no separate first peak in the hydroxide. The heights weren't checked, and we found no measured spectrum of a film like these or of a defect.", "series": "O K edges: oxygen vacancies in amorphous InGaZnO₄ of low density (4.75 g/cm³)", "cell": {"name": "cell 2, site 135", "atoms_with_no_defect": "In24 Ga24 Zn24 O96", "side_Å": 13.91, "film's_density_g/cm³": 4.75}, "charge": "+2", "metals_about_the_vacant_site_in_the_perfect_film": "GaZn2", "atoms_within_4_Å_of_the_defect_or_described_below,_by_their_numbers_in_this_cell,_xyz_in_Å": "the vacant site: 0.00 0.00 0.00; Ga 38: -0.27 0.21 -2.44; Zn 59: -2.33 -0.02 1.56; Zn 55: 2.40 1.42 0.63; O 79: 1.13 2.72 -0.05; In 9: -0.95 2.81 -0.17; O 80: -0.41 2.01 -2.17; O 138: -1.95 1.83 1.44; O 75: -1.92 -0.54 -2.38; O 99: 1.35 -0.21 -2.84; O 88: 2.60 0.11 2.13; O 120: -3.10 -1.28 0.46; O 147: 3.35 0.30 -0.63; Ga 47: -2.92 -1.79 -1.38; O 90: -1.88 -0.30 3.34; Ga 37: 2.97 0.54 -2.43; Ga 32: 1.54 0.22 3.68", "O": "atom 80", "is": "the most changed O within 4 Å", "neighbours_(and_how_many_O_each_metal_has)": "Ga at 1.82 Å (3 O), Ga at 1.89 Å (4 O), In at 2.22 Å (5 O)", "from_the_defect_Å": 2.98, "in_the_perfect_film": "Ga at 1.89 Å (4 O), Ga at 1.90 Å (4 O), In at 2.15 Å (5 O)", "moved_from_there_Å": 0.44, "initial-state_shift_in_r²SCAN_eV": 1.06, "of_which_the_change_from_the_perfect_film_eV": 0.93, "absorption_in_the_perfect_film": {"cross-section_in_Mb_at_every_0.5_eV_from_528_eV": {"r²SCAN, whole hole": "0.00 0.00 0.00 0.00 0.00 0.00 0.03 0.09 0.24 0.56 1.00 1.18 0.94 0.68 0.69 0.84 0.98 0.89 0.67 0.56 0.65 0.76 0.70 0.60 0.54 0.50 0.51 0.50 0.48 0.43 0.38 0.36 0.36 0.37 0.36 0.33 0.32 0.33 0.33 0.33 0.37", "r²SCAN, half a hole": "0.00 0.00 0.00 0.00 0.00 0.01 0.05 0.11 0.24 0.46 0.77 0.95 0.87 0.79 0.83 0.90 1.05 1.05 0.88 0.79 0.89 0.94 0.85 0.76 0.68 0.67 0.68 0.66 0.61 0.54 0.48 0.45 0.46 0.45 0.42 0.38 0.37 0.37 0.36 0.39 0.41", "LAK, whole hole": "0.00 0.00 0.00 0.00 0.00 0.01 0.03 0.10 0.28 0.63 1.02 1.06 0.80 0.67 0.78 0.94 0.94 0.76 0.57 0.51 0.62 0.75 0.68 0.58 0.52 0.50 0.51 0.49 0.47 0.44 0.38 0.35 0.36 0.37 0.35 0.32 0.31 0.32 0.31 0.33 0.36"}, "peaks_in_eV_(and_Mb)": {"r²SCAN, whole hole": "533.4 (1.18), 536.1 (0.99), 538.5 (0.77)", "r²SCAN, half a hole": "533.5 (0.95), 536.2 (1.09), 538.4 (0.95)", "LAK, whole hole": "533.3 (1.10), 535.7 (0.97), 538.5 (0.75)"}, "edge_eV": {"r²SCAN, whole hole": 532.03, "r²SCAN, half a hole": 532.04, "LAK, whole hole": 531.94}, "mean_energy_eV": {"r²SCAN, whole hole": 538.43, "r²SCAN, half a hole": 538.8, "LAK, whole hole": 538.41}}, "absorption_with_the_defect": {"cross-section_in_Mb_at_every_0.5_eV_from_528_eV": {"r²SCAN, whole hole": "0.00 0.00 0.00 0.00 0.00 0.02 0.14 0.25 0.31 0.72 1.17 1.15 0.85 0.62 0.57 0.59 0.64 0.78 0.77 0.66 0.57 0.52 0.61 0.73 0.70 0.60 0.49 0.43 0.43 0.43 0.40 0.42 0.45 0.44 0.39 0.35 0.33 0.34 0.36 0.37 0.37", "r²SCAN, half a hole": "0.00 0.00 0.00 0.00 0.00 0.02 0.11 0.24 0.36 0.64 0.94 0.99 0.87 0.81 0.84 0.82 0.80 0.83 0.80 0.74 0.64 0.64 0.81 0.90 0.86 0.76 0.63 0.58 0.56 0.51 0.51 0.55 0.56 0.51 0.46 0.41 0.40 0.41 0.42 0.43 0.42", "LAK, whole hole": "0.00 0.00 0.00 0.00 0.00 0.05 0.19 0.23 0.37 0.86 1.06 0.93 0.75 0.64 0.63 0.66 0.73 0.77 0.66 0.56 0.49 0.50 0.63 0.73 0.67 0.56 0.47 0.42 0.42 0.41 0.39 0.41 0.45 0.43 0.39 0.35 0.33 0.35 0.35 0.36 0.36"}, "peaks_in_eV_(and_Mb)": {"r²SCAN, whole hole": "533.2 (1.22), 536.7 (0.80), 539.6 (0.74), 544.1 (0.45)", "r²SCAN, half a hole": "533.3 (1.00), 535.1 (0.85), 536.5 (0.83), 539.5 (0.90), 543.8 (0.56)", "LAK, whole hole": "532.9 (1.06), 536.4 (0.78), 539.5 (0.73), 544.1 (0.45)"}, "edge_eV": {"r²SCAN, whole hole": 531.46, "r²SCAN, half a hole": 531.56, "LAK, whole hole": 531.76}, "mean_energy_eV": {"r²SCAN, whole hole": 538.49, "r²SCAN, half a hole": 538.82, "LAK, whole hole": 538.45}}, "change_from_the_perfect_film_eV": {"edge": {"r²SCAN, whole hole": -0.57, "r²SCAN, half a hole": -0.47, "LAK, whole hole": -0.18}, "mean energy": {"r²SCAN, whole hole": 0.06, "r²SCAN, half a hole": 0.02, "LAK, whole hole": 0.03}}, "run_times": ["r²SCAN ground state, with core levels and field gradients, in VASP, 2 runs (167 to 168 atoms): 542 to 631 s each on 16 vCPUs (Intel Xeon).", "r²SCAN single point with a core hole, and its absorption at that density, in VASP, 2 runs (167 to 168 atoms): 2,269 to 4,451 s each on 16 vCPUs (AMD EPYC).", "r²SCAN single point with half a core hole, and its absorption at that density, in VASP, 2 runs (167 to 168 atoms): 3,071 to 4,316 s each on 16 vCPUs (AMD EPYC).", "LAK single point with a core hole, and its absorption at that density, in VASP, 2 runs (167 to 168 atoms): 2,964 to 4,334 s each on 16 vCPUs (AMD EPYC, Intel Xeon).", "LAK ground state, with core levels and field gradients, in VASP, 2 runs (167 to 168 atoms): 690 to 1,112 s each on 16 vCPUs (AMD EPYC, Intel Xeon)."]}